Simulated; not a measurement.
{"formula": "Zr3FeAl3Ge2", "space_group": "P-62m", "property": "a calculation that gave no result", "of": {"calculation": "the spins' linear response", "settings": {"transition": "Néel", "functional": "r2SCAN"}}, "method": {"name": "the spins' linear response, for the crystal as relaxed in r²SCAN", "program": "dft"}, "notes": ["The remaining notes are on the crystal's structure and ground state.", "r²SCAN puts the magnetic metals Cr, Fe and Co too low in energy beside many of their compounds, so one that has been made can seem unstable, most of all where that element is among its competing phases.", "r²SCAN can give a metal moments that are too large, or that the real one lacks, and can choose the wrong order."], "structure": {"cell": {"a": 6.686, "c": 3.955}, "sites": [["Zr", "3f", 0.3968, 0, 0], ["Fe", "1a", 0, 0, 0], ["Al", "3g", 0.7688, 0, 0.5], ["Ge", "2d", "1/3", "2/3", 0.5]], "relaxed_in": "r²SCAN", "starting_structure": "a calculated one from the Alexandria database"}, "ground_state": {"method": "r²SCAN", "program": "dft", "energy_above_hull_meV_per_atom": 41, "magnetic_order": "antiferromagnetic"}, "notes_on_the_results": {"notes": ["The calculation in r²SCAN gave no ordering temperature. The response couldn't be completed, as happens where a moment dies on the finer mesh or the state is unstable, so there are no values."]}, "run_times": {"this_calculation": ["r²SCAN single point (18 atoms, 60 k-points, spin-polarised, light settings): 14 s on 4 vCPUs (AMD EPYC).", "r²SCAN single point with exchange couplings, stopped by an error (18 atoms, 416 k-points, spin-polarised): 5.0 min on 16 vCPUs (AMD EPYC).", "Together these used 81 vCPU-minutes."]}}